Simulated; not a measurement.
{"formula": "SrHI2", "space_group": "C2/m", "property": "refractive index and optical absorption", "method": {"name": "r²SCAN+rVV10 by independent particles, moved to HSE06's gap, without excitons, local fields, phonons or spin–orbit coupling", "program": "dft", "known_error": "In our tests on 54 crystals with direct gaps over 1.2 eV, it missed the refractive index measured below the gap by 3% on average, while Abbe numbers were about a quarter too high, and absorption near the edge was often only half the measured."}, "notes": ["If p, d or f levels of I form a band edge, spin–orbit coupling mixes them, which can brighten a weak or forbidden transition, though not one that parity forbids.", "The onsets rest on HSE06's gap, which is too narrow in such halides, and leave out excitons, which lower a real edge and so take back part of that error. In our tests on five, that gap lay from 1.5 eV under the measured edge of absorption to 0.3 above it.", "The remaining notes are on the crystal's structure and ground state.", "The gap of a halide in r²SCAN+rVV10 is typically 25 to 35% too narrow, by our tests.", "With spin–orbit coupling a gap in r²SCAN+rVV10 is usually too narrow, so it needn't be nearer the real one than the gap without."], "caution": "Some of these results are doubtful; see the notes after them.", "values": {"refractive_index_at_long_wavelengths": 1.87, "electronic_permittivity": 3.48, "refractive_index_at_589_nm": 1.91, "refractive_index_at_589_nm_by_polarisation": {"nearly perpendicular to the bc plane": 1.89, "along b": 1.92, "at 9° from c": 1.94}, "birefringence_at_long_wavelengths": 0.044, "birefringence_at_589_nm": 0.049, "abbe_number": 26, "onset_of_direct_absorption_at_1_per_μm_eV": 5.39, "onset_above_band_gap_eV": 0.55, "onset_of_direct_absorption_at_10_per_μm_eV": 5.63, "direct_absorption_at_589_nm_per_μm": 0, "efficiency_of_an_ideal_solar_cell_0.5_μm_thick_by_direct_absorption_percent": 0.0}, "structure": {"cell": {"a": 15.93, "b": 4.832, "c": 8.368, "beta": 119.73}, "sites": [["Sr", "4i", 0.2302, 0, 0.2318], ["H", "4i", 0.001, 0, 0.9562], ["I", "4i", 0.1318, 0, 0.7809], ["I", "4i", 0.3811, 0, 0.6802]], "relaxed_in": "r²SCAN+rVV10", "starting_structure": "a calculated one from the Open Quantum Materials Database"}, "ground_state": {"method": "r²SCAN+rVV10", "program": "dft", "energy_above_hull_meV_per_atom": 16, "magnetic_order": "none"}, "notes_on_the_results": {"notes": ["Every transition is moved up by 0.58 eV, which makes the least direct gap 5.08 eV, as in HSE06. The band gap in HSE06 is 4.84 eV, and without phonons nothing is absorbed between the two.", "The transition across r²SCAN+rVV10's least direct gap, at Γ, is forbidden or nearly so: its Kane energy 2|p|²/m is under 0.01 eV. The first transition at that point whose mean Kane energy is 1 eV or more lies 0.43 eV higher.", "Direct absorption that is under 1 per μm, but can still matter in a thick piece, begins at the least direct gap of 5.08 eV.", "The polarisations' onsets lie close together: their spread, from where one reaches 1 per μm to where all do, is 0.05 eV.", "Up to 12 eV, the mean ε₂, smoothed by 0.1 eV, has a peak of 6.5 at 7.4 eV.", "Spin–orbit coupling, which is left out, narrows the least direct gap by 0.26 eV, and may move the onsets by as much.", "The remaining notes are on the crystal's structure and ground state.", "The crystal's relaxation began in space group P-1 with 8 atoms in the primitive cell, and ended within 0.03 Å of the higher symmetry of space group C2/m.", "The crystal's strongest bonds, judged by their lengths, formed layers before its relaxation, and now form a three-dimensional network."]}, "run_times": {"this_property": ["HSE06 single point with band energies (8 atoms, 24 k-points, bands at 7 k-points): 11 s on 16 vCPUs (Intel Xeon).", "r²SCAN+rVV10 single point with independent-particle optics (8 atoms, 72 k-points, 36-point k-mesh for the optics, 104 bands, k·p interpolation between the k-points): 65 s on 4 vCPUs (AMD EPYC).", "r²SCAN+rVV10 single point with independent-particle optics (8 atoms, 72 k-points, 1 k-point for the optics, 33 empty bands): 31 s on 4 vCPUs (Intel Xeon).", "Together these used 9.3 vCPU-minutes."]}}